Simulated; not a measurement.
{"title": "On fluorinated α-Al₂O₃(0001), with 15.3 F per nm², one Al atom takes 1 PMe₃", "sort": "ligand addition", "process": "A model of a step in thermal atomic layer etching. Materials and reagents are varied systematically, so this pair needn't be a known or workable etch.", "surface": "fluorinated α-Al₂O₃(0001), with 15.3 F per nm². The reacting atom is one of the top Al atoms, chosen for its bonds to F. It starts with 3 O and 3 F as neighbours, of which no F is terminal.", "notation": "Each energy is that of its equation's right side less the left, so it's negative where energy is released. What isn't in square brackets is a gas. PMe₃ is trimethylphosphine.", "series": [{"series": "On fluorides and fluorinated surfaces, a metal atom takes 1 PMe₃", "what_changes": "the surface", "here": "fluorinated α-Al₂O₃(0001), with 15.3 F per nm²"}, {"series": "On surfaces of Al₂O₃ that end in a halide, a metal atom takes 1 PMe₃", "what_changes": "the face or the site", "here": "fluorinated α-Al₂O₃(0001), with 15.3 F per nm²"}, {"series": "On fluorinated α-Al₂O₃(0001), with 15.3 F per nm², one Al atom takes 1 of a neutral base", "what_changes": "the ligand", "here": "PMe₃"}, {"series": "On fluorinated α-Al₂O₃(0001), with 15.3 F per nm², one Al atom takes one PMe₃ after another", "what_changes": "their number", "here": 1}], "method": {"slab": "The slab was cut from the bulk crystal, with 4 Al–O₃–Al layers, of which the lowest is held. Each outer Al and its three O were replaced by three F. Its back has the same ending, which is held too. For this record DFT relaxed all but the 28 held atoms of the slab's 126 (Al₄₂O₄₂F₄₂), in a periodic cell of 12.58 by 12.58 Å at 120° (1.37 nm²) that is 25 Å high.", "dft": "Plane-wave PAW DFT in our DFT code, with a cutoff of 570 eV (around which the plane waves fade out), the Γ point alone, Gaussian smearing of 0.02 eV and a dipole correction. Each gas is one molecule in a box, at the same cutoff. Structures were converged on r²SCAN+rVV10's own forces, to 0.03 eV/Å unless a doubt says otherwise, by our optimiser, in which a learned potential only chooses the next point. Each energy is then a single point with a search for lower electronic states, magnetic ones included. The values in HSE06-D3(BJ), rev-vdW-DF2, RPBE and ωB97M-V are such single points on r²SCAN+rVV10's structures, and not those methods' own minima or saddles. RPBE has no dispersion term, so can put a state that dispersion binds, as it does a large adsorbed molecule, far too high. The values on a finer k-mesh are single points on the same structures.", "search": "Each changed surface was searched with the potential PET-MAD-S 1.6, learned from r²SCAN without spin, with D3(BJ) added, in 480 relaxations from random starts, short hot dynamics, ligands placed anew and hops of anions. Only forms in which every ligand is whole and bonded to the reacting atom, and no other metal atom has moved by over 1.6 Å, were counted. Those counts include a deeper search, from new starts and with more moves of anions, for the surface without its Al atom and 3 F. The vacancy was also searched without the limit on moves, which gained 0.1 eV at most. Molecules' shapes and spins were searched with the learned potential OrbMol-v2. DFT relaxed the lowest one or few of each, and its own lowest is given. A lower form may exist."}, "known_errors": ["This sort of step hasn't been checked against measurements on surfaces.", "A search with twice the effort and another seed led DFT to a form of one of the changed surfaces over 0.1 eV lower in 11 of 46 repeated cases (by up to 1.33 eV). Those repeats were made without any deeper search. On halides, slabs with 1.5 to 2.1 times the atoms changed 12 cases' energies by 0.076 eV on average (2.1% of their mean size), and by at most 0.22. VASP, on the same structures and where it found the same total moments, changed 26 cases' energies by 0.035 eV on average (1.3% of their mean size), and by at most 0.18. A finer k-mesh changed 24 cases' energies by 0.007 eV on average (0.2% of their mean size), and by at most 0.08.", "With two or more ligands on the atom, one search alone can miss a far lower form. ", "Molecules and crystals passed our check of the changes between like cases, against measured or tabulated enthalpies, which include the vibrations that these energies lack. r²SCAN+rVV10's mean errors, with their shares of the enthalpies' mean size, were 0.17 eV (5%) for 19 sublimations of halides, 0.10 eV (9%) for 13 gaseous dimers and adducts, 0.31 eV (33%) for 9 gas reactions that each exchange two to four F for Cl (half of it from InF₃ alone) and 0.33 eV (35%) for 4 reactions that form gaseous acetylacetonates. In the first two groups its values mostly lie above the enthalpies. On r²SCAN+rVV10's structures the four shares were 4, 8, 50 and 52% in HSE06-D3(BJ); 11, 10, 39 and 46% in rev-vdW-DF2; 43, 42, 41 and 53% in RPBE; 4, 5, 35 and 24% in ωB97M-V.", "Energies are electronic ones, extrapolated to no smearing, with no zero-point, thermal or entropy terms and no spin–orbit coupling. They hold for this slab and coverage, and the slab's size wasn't varied for this case.", "These are differences between minima. No barrier was calculated, nor any decomposition of the ligands, and each gas is the one written molecule, though some would condense or form larger ones."], "doubts": ["Its metal atoms are sixfold, under a closed layer of bridging F, so it's probably far less reactive than a rough fluorinated surface."], "values": [{"quantity": "energy for the atom to leave as its plain halide", "definition": "[the starting surface] → [the surface without its Al atom and 3 F] + AlF₃", "eV": {"r²SCAN+rVV10": 4.86, "HSE06-D3(BJ)": 4.6, "rev-vdW-DF2": 4.01, "RPBE": 2.45, "ωB97M-V": 4.67, "r²SCAN+rVV10 on a finer k-mesh": 4.86}, "agreement": "The 4 methods with dispersion agree on the sign, and span 0.85 eV, or 17% of r²SCAN+rVV10's value. RPBE, without dispersion, has the same sign as r²SCAN+rVV10."}, {"quantity": "energy of the whole removal from this site", "definition": "[the starting surface] + PMe₃ → [the surface without its Al atom and 3 F] + AlF₃(PMe₃)", "eV": {"r²SCAN+rVV10": 3.18, "HSE06-D3(BJ)": 2.93, "rev-vdW-DF2": 2.5, "RPBE": 1.14, "ωB97M-V": 3.14, "r²SCAN+rVV10 on a finer k-mesh": 3.18}, "agreement": "The 4 methods with dispersion agree on the sign, and span 0.68 eV, or 21% of r²SCAN+rVV10's value. RPBE, without dispersion, has the same sign as r²SCAN+rVV10."}], "notes": ["In 144 relaxations, from the site as it was prepared, the potential found no minimum for the Al atom with 1 PMe₃ on it, or for a state on the way to it. Most often a ligand was no longer bonded to the reacting atom. So the values that need it aren't given."], "states": {"about": "All of these are r²SCAN+rVV10's, unless a key names another method. An atom's number is its place in the cell, and a bonded neighbour is any atom within about 1.3 times the sum of the covalent radii. A slab's gap and edges are those of the whole thin slab at its k-points, surface states and underside included, so they aren't the material's own. Where a molecule has no bound empty level, its LUMO is a state of its box. The dipole is the whole cell's, and is positive where its positive end is on top. Numbers differ from state to state. Positions are those of the reacting atom, its ligands and their bonded neighbours, or of the atoms around a vacancy, with the vacuum along +z.", "each": [{"state": "the starting surface", "formula": "Al₄₂O₄₂F₄₂", "bonded_neighbours_Å": {"Al104": "F113 1.76, F116 1.76, F120 1.76, O79 1.92, O74 1.92, O73 1.92"}, "bonds_that_tie_it_to_the_surface_Å": {"Al104": [1.76, 1.76, 1.76, 1.92, 1.92, 1.92]}, "bader_charges_e": {"Al104": 2.62}, "gap_eV": {"r²SCAN+rVV10": 7.71, "HSE06-D3(BJ)": 8.7}, "band_edges_from_the_vacuum_eV": {"r²SCAN+rVV10": {"highest_filled": -9.32, "lowest_empty": -1.61}, "HSE06-D3(BJ)": {"highest_filled": -10.19, "lowest_empty": -1.5}}, "dipole_e_Å": -0.04, "positions_Å": "O73 1.11 0.96 10.24; O74 0.28 -1.44 10.24; O79 -1.39 0.48 10.24; Al104 0.00 0.00 11.48; F113 1.52 -0.31 12.31; F116 -1.03 -1.15 12.31; F120 -0.49 1.47 12.31"}, {"state": "PMe₃", "formula": "PC₃H₉", "bader_charges_e": {"P1": 1.6}}, {"state": "the surface without its Al atom and 3 F", "formula": "Al₄₁O₄₂F₃₉", "bonded_neighbours_Å": {"O74": "Al96 1.75, Al70 1.79, Al62 1.88", "O79": "Al92 1.75, Al69 1.79, Al62 1.88", "O73": "Al95 1.75, Al67 1.79, Al62 1.88", "Al96": "O74 1.75, O78 1.82, O83 1.86, F112 1.85, F118 1.86", "Al92": "O79 1.75, O76 1.82, O82 1.86, F106 1.85, F116 1.86", "Al95": "O73 1.75, O81 1.82, O88 1.86, F115 1.85, F111 1.86", "F116": "Al103 1.78, Al92 1.86", "F111": "Al99 1.78, Al95 1.86"}, "gap_eV": {"r²SCAN+rVV10": 6.72, "HSE06-D3(BJ)": 7.78}, "dipole_e_Å": 0.28, "positions_Å": "O73 7.45 11.89 10.23; O74 6.58 9.39 10.23; O79 4.84 11.39 10.23; Al92 4.46 12.93 10.98; Al95 8.96 11.46 10.98; Al96 5.44 8.29 10.98; F111 8.82 12.80 12.26; F116 3.37 12.13 12.26"}, {"state": "AlF₃(PMe₃)", "formula": "AlPC₃H₉F₃", "bonded_neighbours_Å": {"Al1": "F3 1.66, F4 1.66, F2 1.66, P5 2.42"}, "bader_charges_e": {"Al1": 2.56, "F2": -0.89, "F3": -0.89, "F4": -0.89, "P5": 1.58}, "homo_lumo_gap_eV": {"r²SCAN+rVV10": 7.04, "HSE06-D3(BJ)": 7.3}, "positions_Å": "Al1 8.47 10.64 9.59; F2 6.98 10.59 10.33; F3 8.64 11.78 8.39; F4 9.78 10.44 10.59; P5 8.47 8.58 8.34; C6 7.20 8.53 7.04; C7 8.15 7.12 9.37; C8 10.03 8.24 7.49; H9 6.22 8.66 7.50; H10 7.23 7.59 6.49; H11 7.36 9.36 6.35; H12 8.15 6.21 8.77; H13 7.19 7.23 9.86; H14 8.92 7.05 10.13; H15 10.84 8.20 8.22; H16 9.99 7.30 6.94; H17 10.25 9.06 6.80"}, {"state": "AlF₃", "formula": "AlF₃", "bonded_neighbours_Å": {"Al1": "F4 1.63, F3 1.63, F2 1.63"}, "bader_charges_e": {"Al1": 2.6, "F4": -0.87}}]}, "run_times": ["r²SCAN+rVV10 relaxation in our DFT code, with the learned potential PET-MAD choosing the steps, 3 runs (122 to 126 atoms): 31 to 53 s each on 16 vCPUs (AMD EPYC).", "r²SCAN+rVV10 single point in our DFT code, with a search for lower electronic states, 6 runs (122 to 126 atoms): 44 to 237 s each on 16 vCPUs (AMD EPYC, Intel Xeon).", "search for low forms with the learned potential PET-MAD and D3(BJ), 5 runs (122 to 126 atoms): 688 to 4,270 s each on 16 vCPUs (AMD EPYC, Intel Xeon).", "search for low forms with the learned potential PET-MAD and D3(BJ) (126 atoms): 1,660 s on 32 vCPUs (Intel Xeon).", "rev-vdW-DF2 single point in our DFT code, with a search for lower electronic states, 3 runs (122 to 126 atoms): 33 to 85 s each on 16 vCPUs (AMD EPYC, Intel Xeon).", "RPBE single point in our DFT code, with a search for lower electronic states, 3 runs (122 to 126 atoms): 27 to 36 s each on 16 vCPUs (AMD EPYC).", "HSE06-D3(BJ) single point in our DFT code, with a search for lower electronic states, 3 runs (122 to 126 atoms): 11 to 13 s each on one H200.", "ωB97M-V single point in our DFT code, with a search for lower electronic states, 3 runs (122 to 126 atoms): 25 to 26 s each on one H200.", "search for a molecule's low forms with the learned potential OrbMol-v2, 3 runs (4 to 17 atoms): 17 to 47 s each on 8 vCPUs (AMD EPYC).", "r²SCAN+rVV10 relaxation of a molecule in our DFT code, with the learned potential OrbMol-v2 choosing the steps, 3 runs (4 to 17 atoms): 13 to 58 s each on 16 vCPUs (AMD EPYC).", "r²SCAN+rVV10 single point of a molecule in our DFT code, with a search for lower electronic states, 6 runs (4 to 17 atoms): 29 to 82 s each on 8 vCPUs (AMD EPYC, Intel Xeon).", "rev-vdW-DF2 single point of a molecule in our DFT code, with a search for lower electronic states, 3 runs (4 to 17 atoms): 18 to 78 s each on 8 vCPUs (AMD EPYC).", "RPBE single point of a molecule in our DFT code, with a search for lower electronic states, 3 runs (4 to 17 atoms): 10 to 36 s each on 8 vCPUs (AMD EPYC).", "HSE06-D3(BJ) single point of a molecule in our DFT code, with a search for lower electronic states, 2 runs (4 to 13 atoms): 20 to 32 s each on 8 vCPUs (AMD EPYC).", "ωB97M-V single point of a molecule in our DFT code, with a search for lower electronic states, 2 runs (4 to 13 atoms): 63 to 83 s each on 8 vCPUs (AMD EPYC).", "HSE06-D3(BJ) single point of a molecule in our DFT code, with a search for lower electronic states (17 atoms): 13 s on one H200.", "ωB97M-V single point of a molecule in our DFT code, with a search for lower electronic states (17 atoms): 24 s on one H200."]}